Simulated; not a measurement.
{"formula": "NH4H2PO4", "space_group": "P2_12_12_1", "property": "refractive index and optical absorption", "method": {"name": "r²SCAN+rVV10 by independent particles, moved to HSE06's gap, without excitons, local fields, phonons or spin–orbit coupling", "program": "dft", "known_error": "In our tests on three crystals of molecules or rare-gas atoms the refractive index was 6 to 9% too high, partly because their relaxed cells are denser than the measured ones."}, "notes": ["The onsets rest on HSE06's gap, which is too narrow in such crystals, and leave out excitons, which lower a real edge and so take back much of that error, or reverse it. In our two tests, that gap lay 0.3 and 0.4 eV above the measured edge of absorption.", "The remaining notes are on the crystal's structure and ground state.", "A real form can lie above another if it is made at high pressure or temperature. DFT can also misrank two forms, as r²SCAN puts rutile above anatase, and hcp Co above bcc.", "In a crystal of molecules, the gap in r²SCAN+rVV10 was typically 35 to 45% narrower than by G₀W₀ in our tests."], "caution": "The crystal's structure or ground state is in some doubt; see the notes after the results.", "structure": {"cell": {"a": 6.929, "b": 7.76, "c": 8.605}, "sites": [["N", "4a", 0.1549, 0.2426, 0.1722], ["H", "4a", 0.0276, 0.2962, 0.2152], ["H", "4a", 0.0636, 0.4506, 0.8462], ["H", "4a", 0.1617, 0.2681, 0.0553], ["H", "4a", 0.1594, 0.1101, 0.1902], ["H", "4a", 0.1828, 0.6447, 0.008], ["H", "4a", 0.2292, 0.7025, 0.7278], ["P", "4a", 0.1533, 0.2286, 0.6943], ["O", "4a", 0.0295, 0.6418, 0.8661], ["O", "4a", 0.0992, 0.3233, 0.8508], ["O", "4a", 0.1826, 0.8928, 0.2237], ["O", "4a", 0.2123, 0.3817, 0.5837]], "relaxed_in": "r²SCAN+rVV10", "starting_structure": "a calculated one from the Materials Project"}, "values": {"refractive_index_at_long_wavelengths": 1.46, "electronic_permittivity": 2.15, "refractive_index_at_589_nm": 1.47, "refractive_index_at_589_nm_by_polarisation": {"along a": 1.48, "along b": 1.48, "along c": 1.46}, "birefringence_at_long_wavelengths": 0.027, "birefringence_at_589_nm": 0.028, "abbe_number": 86, "onset_of_direct_absorption_at_1_per_μm_eV": 8.05, "onset_above_band_gap_eV": 0.88, "onset_of_direct_absorption_at_10_per_μm_eV": 9.06, "direct_absorption_at_589_nm_per_μm": 0, "efficiency_of_an_ideal_solar_cell_0.5_μm_thick_by_direct_absorption_percent": 0.0}, "measured": ["Measured on NH4H2PO4 (I-42d): refractive index 1.5 (at 1064 nm).", "Measured on NH4H2PO4 (I-42d): refractive index 1.525 (single crystal, at 589 nm, in the basal plane, 298 K).", "Measured on NH4H2PO4 (I-42d): refractive index 1.4808 (at 546 nm, along c, 293 K).", "Measured on NH4H2PO4 (I-42d): refractive index 1.53 (single crystal, n0).", "Measured on NH4H2PO4 (I-42d): refractive index 1.52 (in the basal plane, typical value).", "Measured on NH4H2PO4 (I-42d): refractive index 1.4667 (at 1152.28 nm, along c).", "Measured on NH4H2PO4 (I-42d): refractive index 1.53 (single crystal, in the basal plane, n0).", "Measured on NH4H2PO4 (tetragonal, I-42d): refractive index 1.479 (at 589 nm, along c, 298 K).", "Measured on NH4H2PO4 (I-42d): size of the birefringence 0.0454 (single crystal, at 589 nm, negative uniaxial).", "Measured on NH4H2PO4 (I-42d): size of the birefringence 0.045 (single crystal)."], "ground_state": {"method": "r²SCAN+rVV10", "program": "dft", "energy_above_hull_meV_per_atom": 15, "magnetic_order": "none"}, "notes_on_the_results": {"notes": ["Every transition is moved up by 1.31 eV, which makes the least direct gap 7.28 eV, as in HSE06. The band gap in HSE06 is 7.16 eV, and without phonons nothing is absorbed between the two.", "The transition across r²SCAN+rVV10's least direct gap, at Γ, is weak: its Kane energy 2|p|²/m is 0.12 eV, as a mean over polarisations (0.28 along a, 0.00 along b and 0.07 along c). That is summed over the 2 transitions within about 0.03 eV of the lowest. The first transition at that point whose mean Kane energy is 1 eV or more lies 1.36 eV higher.", "Direct absorption that is under 1 per μm, but can still matter in a thick piece, begins at the least direct gap of 7.28 eV.", "Some polarisation reaches 1 per μm at 7.83 eV, and at 8.37 eV all of them do, a spread of 0.54 eV. By axis, it is first reached at 7.83 eV along a, 8.37 eV along b and 8.01 eV along c.", "Up to 14 eV, the mean ε₂, smoothed by 0.1 eV, has a peak of 2.3 at 12.7 eV.", "The remaining notes are on the crystal's structure and ground state.", "The crystal lies 15 meV per atom above another structure of this formula, one from the Materials Project in space group Fdd2."]}, "run_times": {"this_property": ["HSE06 single point with band energies (48 atoms, 3×3×3 k-mesh, bands at 7 k-points): 69 s on 16 vCPUs (AMD EPYC).", "r²SCAN+rVV10 single point with independent-particle optics (48 atoms, 36 k-points, 201 bands, k·p interpolation between the k-points): 68 s on 16 vCPUs (Intel Xeon).", "r²SCAN+rVV10 single point with independent-particle optics (48 atoms, 36 k-points, 1 k-point for the optics, 83 empty bands): 21 s on 16 vCPUs (Intel Xeon).", "Together these used 42 vCPU-minutes."]}}